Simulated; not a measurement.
{"formula": "TiPt12Zn3", "space_group": "P4/mmm", "property": "relaxed structure and formation energy", "method": {"name": "r²SCAN", "program": "our DFT code", "known_error": "On alloys and other crystals with few anions or none in our tests, it missed measured formation enthalpies by 0.05 eV per atom and volumes by 1.5% on average. Its competing phases and elements may have used any of our builds. Put on one zero, their energies agreed within 0.13 meV per atom in nine of ten, but about one magnetic run in fifty ended in another state."}, "notes": ["A learned potential took the relaxation's first steps, and DFT finished it. No distortion of lower symmetry was looked for, except any that an order of spins or orbitals brings, so the crystal may be unstable against one.", "The values with spin–orbit coupling rest on a further run, with no atom moved. All the others leave it out. In our tests on six compounds, our DFT code and VASP differed by 0.01 eV per atom on average in the coupling's effect on the formation energy.", "The hull is built from a list of measured and predicted phases of these elements, in the same method. Most of those were relaxed by a learned potential and then loosely by DFT, which in a few left the potential's cell as it was.", "In our tests the cohesive energies of 22 transition metals missed by 0.4 eV per atom on average, and a compound carries its elements' errors in proportion.", "The states at the Fermi level are averaged over about 0.1 eV.", "A label such as Pt1 counts that element's sites, in the structure's order.", "The formation energy is relative to ω-Ti (lower in r²SCAN than its usual form), fcc Pt and hcp Zn.", "Our list of phases has no other structure of this formula, so none was compared."], "structure": {"cell": {"a": 3.903, "c": 15.575}, "sites": [["Ti", "1a", 0, 0, 0], ["Pt", "1c", 0.5, 0.5, 0], ["Pt", "1d", 0.5, 0.5, 0.5], ["Pt", "2h", 0.5, 0.5, 0.2495], ["Pt", "4i", 0, 0.5, 0.1235], ["Pt", "4i", 0, 0.5, 0.3751], ["Zn", "1b", 0, 0, 0.5], ["Zn", "2g", 0, 0, 0.2526]], "relaxed_in": "r²SCAN", "before_relaxation": {"source": "a calculated one from the Alexandria database", "space_group": "P4/mmm", "cell": {"a": 3.937, "c": 15.7}, "sites": [["Ti", "1a", 0, 0, 0], ["Pt", "1c", 0.5, 0.5, 0], ["Pt", "1d", 0.5, 0.5, 0.5], ["Pt", "2h", 0.5, 0.5, 0.2493], ["Pt", "4i", 0, 0.5, 0.1231], ["Pt", "4i", 0, 0.5, 0.375], ["Zn", "1b", 0, 0, 0.5], ["Zn", "2g", 0, 0, 0.2522]]}}, "values": {"formation_energy_eV_per_atom": -0.532, "energy_above_hull_meV_per_atom": 2, "cohesive_energy_eV_per_atom": 5.36, "band_gap_eV": 0.0, "states_at_fermi_level_per_eV_per_atom": 0.75, "unenhanced_sommerfeld_coefficient_mJ_per_K2_per_mol_of_atoms": 1.77, "density_g_per_cm3": 18.1, "volume_Å3_per_atom": 14.82, "magnetic_order": "none", "formation_energy_with_spin_orbit_eV_per_atom": -0.506, "band_gap_with_spin_orbit_eV": 0.0, "states_at_fermi_level_with_spin_orbit_per_eV_per_atom": 0.81, "dimensions_of_bonding": 3, "is_polar": false, "nearest_neighbours_Å": {"Pt–Zn": 2.73, "Pt–Pt": 2.74, "Ti–Pt": 2.74}, "neighbours": {"Ti": "12 Pt (8 at 2.74 and 4 at 2.76 Å) [cuboctahedron]", "Pt1": "8 Pt at 2.74 Å and 4 Ti at 2.76 Å [cuboctahedron]", "Pt2, Pt3 and Pt5": "8 Pt at 2.75 to 2.77 Å and 4 Zn at 2.73 to 2.76 Å [cuboctahedron]", "Pt4": "2 Ti at 2.74 Å, 8 Pt (2 at 2.74, 4 at 2.76 and 2 at 2.77 Å) and 2 Zn at 2.80 Å [cuboctahedron]", "Zn1 and Zn2": "12 Pt at 2.73 to 2.80 Å [cuboctahedron]"}, "shortest_distances_of_other_pairs_Å": {"Zn–Zn": 3.85, "Ti–Ti": 3.9, "Ti–Zn": 3.93}, "lowest_mixture_of_other_formulas": [{"formula": "Pt3Zn", "space_group": "Pm-3m", "share_of_atoms": 0.5, "formation_energy_eV_per_atom": -0.364, "structure_is_from": "the Materials Project"}, {"formula": "TiPt6Zn", "space_group": "P4/mmm", "share_of_atoms": 0.5, "formation_energy_eV_per_atom": -0.703, "structure_is_from": "Alexandria"}], "energy_above_that_mixture_meV_per_atom": 2}, "notes_on_the_results": {"notes": ["The relaxed crystal is itself among the listed phases, one from Alexandria.", "No lower state came from starting with parallel or opposed spins."]}, "run_times": {"relaxation_and_ground_state": ["The learned potential PET-MAD, first guess at the structure, which DFT may not use (16 atoms): 15 s on 4 vCPUs (AMD EPYC).", "Our DFT code, r²SCAN single point, 2 runs (16 atoms): 24 s (32 k-points, spin-polarised) and 29 s (243 k-points, light settings) on 4 vCPUs (Intel Xeon).", "Our DFT code, r²SCAN single point, 22 runs (16 atoms): from 7 s to 26 s (both of those: 243 k-points, spin-polarised, light settings) on 16 vCPUs, summing to 5.2 min.", "Our DFT code, r²SCAN relaxation (16 atoms, 196 k-points, 4 steps): 9 s on 16 vCPUs (Intel Xeon).", "Our DFT code, r²SCAN single point with band energies (16 atoms, 196 k-points, bands at 111 k-points): 14 s on 16 vCPUs (Intel Xeon).", "Our DFT code, r²SCAN single point with density of states (16 atoms, 98 k-points, 784-point k-mesh for the density of states): 13 s on 16 vCPUs (Intel Xeon).", "Our DFT code, r²SCAN+SOC single point with density of states (16 atoms, 98 k-points, 784-point k-mesh for the density of states): 69 s on 16 vCPUs (Intel Xeon).", "Together these used 1.9 vCPU-hours."]}}